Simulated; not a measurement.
{"formula": "Ta2Mn21C6", "space_group": "Fmm2", "property": "relaxed structure and formation energy", "method": {"name": "r²SCAN", "program": "dft", "known_error": "On magnetic metals in our tests, it missed measured formation enthalpies by 0.08 eV per atom and volumes by 2% on average. Its competing phases and elements may have used any of our builds. Put on one zero, their energies agreed within 0.13 meV per atom in nine of ten, but about one magnetic run in fifty ended in another state."}, "notes": ["A learned potential took the relaxation's first steps, and DFT finished it. No distortion of lower symmetry was looked for, except any that an order of spins or orbitals brings, so the crystal may be unstable against one.", "The values with spin–orbit coupling rest on a further run, with no atom moved and the spins started along c. All the others leave it out.", "The hull is built from a list of measured and predicted phases of these elements, in the same method. Most of those were relaxed by a learned potential and then loosely by DFT, which in a few left the potential's cell as it was.", "In our tests the cohesive energies of 22 transition metals missed by 0.4 eV per atom on average, and a compound carries its elements' errors in proportion.", "The states at the Fermi level are averaged over about 0.1 eV.", "A label such as Mn1 counts that element's sites, in the structure's order.", "Our list of phases has no other structure of this formula, so none was compared.", "r²SCAN can give a metal moments that are too large, or that the real one lacks, and can choose the wrong order.", "r²SCAN's large moments on Mn made several metals' volumes over 5% too large in our tests."], "caution": "Some of these results are doubtful; see the notes after them.", "values": {"formation_energy_eV_per_atom": -0.007, "energy_above_hull_meV_per_atom": 140, "cohesive_energy_eV_per_atom": 4.47, "band_gap_eV": 0.0, "states_at_fermi_level_per_eV_per_atom": 0.5, "unenhanced_sommerfeld_coefficient_mJ_per_K2_per_mol_of_atoms": 1.17, "density_g_per_cm3": 8.43, "volume_Å3_per_atom": 10.78, "magnetic_order": "ferrimagnetic", "kind_of_order_is_decided_in_this_method": false, "net_moment_μB_per_formula_unit": 28.16, "formation_energy_with_spin_orbit_eV_per_atom": -0.009, "band_gap_with_spin_orbit_eV": 0.0, "states_at_fermi_level_with_spin_orbit_per_eV_per_atom": 0.5, "dimensions_of_bonding": 3, "is_polar": true, "nearest_neighbours_Å": {"Mn–C": 2.01, "Mn–Mn": 2.34, "Ta–Mn": 2.53}, "neighbours": {"Ta": "16 Mn (4 at 2.53 to 2.58 and 12 at 2.90 to 3.00 Å)", "Mn1": "12 Mn at 2.52 to 2.70 Å", "Mn2, Mn3, Mn4, Mn5 and Mn8": "2 C at 2.15 to 2.29 Å, 10 Mn at 2.34 to 2.74 Å and 2 Ta at 2.90 to 3.00 Å", "Mn6": "3 C (2 at 2.01 and 1 at 2.07 Å), 9 Mn at 2.40 to 2.74 Å and 1 Ta at 2.53 Å", "Mn7": "3 C (1 at 2.06, 1 at 2.07 and 1 at 2.10 Å), 9 Mn at 2.42 to 2.74 Å and 1 Ta at 2.58 Å", "C1, C3 and C4": "8 Mn at 2.01 to 2.29 Å [CMn₈ square antiprism]", "C2": "8 Mn (4 at 2.06, 2 at 2.18 and 2 at 2.27 Å) [CMn₈ square antiprism]"}, "lowest_mixture_of_other_formulas": [{"formula": "Mn4C", "space_group": "Pm-3m", "share_of_atoms": 0.747, "formation_energy_eV_per_atom": -0.076, "structure_is_from": "our own calculations"}, {"formula": "Ta6C5", "space_group": "P3_112", "share_of_atoms": 0.126, "formation_energy_eV_per_atom": -0.718, "structure_is_by_analogy": true}, {"formula": "Mn", "share_of_atoms": 0.126}], "energy_above_that_mixture_meV_per_atom": 140}, "structure": {"cell": {"a": 10.674, "b": 10.841, "c": 10.812}, "sites": [["Ta", "8b", 0.25, 0.25, 0], ["Mn", "4a", 0, 0, 0.2386], ["Mn", "8c", 0, 0.1732, 0.4178], ["Mn", "8c", 0, 0.1766, 0.0734], ["Mn", "8d", 0.1613, 0, 0.4184], ["Mn", "8d", 0.1681, 0, 0.0748], ["Mn", "16e", 0.1159, 0.1109, 0.6341], ["Mn", "16e", 0.1167, 0.1116, 0.858], ["Mn", "16e", 0.1662, 0.1701, 0.2513], ["C", "4a", 0, 0, 0.539], ["C", "4a", 0, 0, 0.9602], ["C", "8c", 0, 0.2132, 0.7388], ["C", "8d", 0.2262, 0, 0.7464]], "relaxed_in": "r²SCAN", "before_relaxation": {"source": "a calculated one from the Alexandria database", "space_group": "Fm-3m", "cell": {"a": 10.528}, "sites": [["Ta", "8c", 0.25, 0.25, 0.25], ["Mn", "4a", 0, 0, 0], ["Mn", "32f", 0.3856, 0.3856, 0.3856], ["Mn", "48h", 0, 0.1665, 0.1665], ["C", "24e", 0.2747, 0, 0]]}}, "notes_on_the_results": {"notes": ["The crystal's relaxation began in space group Fm-3m with 29 atoms in the primitive cell, and didn't keep that symmetry.", "Through their 2 to 3 C, Mn2 to Mn8 each share edges with 0 to 3 Mn, and corners with 14 to 15 Mn (Mn–C–Mn 69 to 149°). That count leaves out Ta.", "The formation energy is relative to bcc Ta, antiferromagnetic δ-Mn (lower in r²SCAN than its usual form) and graphite.", "The magnetic order is undecided, since the runs disagree on how the lowest states rank."]}, "run_times": {"relaxation_and_ground_state": ["The learned potential PET-OMat, first guess at the structure, which DFT may not use (29 atoms): 8 s on 4 vCPUs (AMD EPYC).", "r²SCAN single point (29 atoms, 3×3×3 k-mesh, spin-polarised): 9.1 min on 4 vCPUs (Intel Xeon).", "r²SCAN single point, 2 runs (29 atoms, 5×5×5 k-mesh, spin-polarised, light settings): 23 to 34 s each on 16 vCPUs (Intel Xeon).", "r²SCAN relaxation, 11 runs (spin-polarised): from 54 s (29 atoms, 5×5×5 k-mesh, 9 steps) to 10 min (29 atoms, 5×5×5 k-mesh, 10 steps) on 16 vCPUs (Intel Xeon), summing to 29 min.", "r²SCAN single point, 97 runs (spin-polarised): from 8 s to 8.6 min (both of those: 29 atoms, 5×5×5 k-mesh, light settings) on 16 vCPUs (Intel Xeon), summing to 2.9 h.", "r²SCAN single point with band energies (29 atoms, 7×7×7 k-mesh, bands at 148 k-points, spin-polarised): 4.7 min on 16 vCPUs (Intel Xeon).", "r²SCAN single point with density of states (29 atoms, 4×4×4 k-mesh, 8×8×8 k-mesh for the density of states, spin-polarised): 65 s on 16 vCPUs (Intel Xeon).", "r²SCAN+SOC single point with density of states (29 atoms, 4×4×4 k-mesh, 8×8×8 k-mesh for the density of states): 8.3 min on 16 vCPUs (Intel Xeon).", "Together these used 59 vCPU-hours."]}}